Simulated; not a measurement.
{"formula": "CuSeO3", "space_group": "C2/m", "property": "magnetic ground state among collinear orders", "method": {"name": "r²SCAN+rVV10", "program": "dft", "known_error": "On insulators without a U in our tests, it told rightly whether a magnet has a net moment or is an antiferromagnet in 124 of 135, missed measured ordered moments by 0.4 μB on average, and gave an order to 9 of 22 that really have none. Its competing phases and elements may have used any of our builds. Put on one zero, their energies agreed within 0.13 meV per atom in nine of ten, but about one magnetic run in fifty ended in another state."}, "notes": ["The moments are spins alone, and a site's is that within a sphere whose radius is about 0.4 of its atom's shortest bond.", "A label such as O2 counts that element's sites, in the structure's order.", "r²SCAN binds monovalent Cu in oxides too weakly against divalent Cu and the metal, by about 0.1 eV for each Cu atom in our test against measurement. So it makes Cu₂O unstable against CuO and Cu, though the real one is stable.", "Without a U, the gap in r²SCAN+rVV10 of a compound with moments on an open d shell can be several times too narrow."], "caution": "Some of these results are doubtful; see the notes after them.", "values": {"magnetic_order": "antiferromagnetic", "kind_of_order_is_decided_in_this_method": true, "net_moment_μB_per_formula_unit": 0.0, "site_moments_μB": {"Cu": [0.64, -0.64], "O2": [0.06, -0.06]}, "list_of_orders": [{"order": "the ground state's order (spins opposed in all of the Cu–Cu pairs at 3.24 Å, all at 3.52 Å and all at 6.05 Å)", "energy_meV_per_magnetic_atom": -16.8}, {"order": "spins opposed in all of the Cu–Cu pairs at 3.24 Å, all at 3.52 Å and none at 6.05 Å", "energy_meV_per_magnetic_atom": -15.6}, {"order": "spins opposed in all of the Cu–Cu pairs at 3.24 Å, none at 3.52 Å and none at 6.05 Å", "energy_meV_per_magnetic_atom": -15.0}, {"order": "spins opposed in all of the Cu–Cu pairs at 3.24 Å, none at 3.52 Å and all at 6.05 Å", "energy_meV_per_magnetic_atom": -15.0}, {"order": "parallel spins", "energy_meV_per_magnetic_atom": 0}]}, "measured": ["Measured on CuSeO3 (Pnma): saturation moment per atom 0.16 μB (powder, SQUID magnetometry in 1 T).", "Measured on CuSeO3 (Pnma): saturation moment per atom 0.14 μB (powder, magnetometry)."], "structure": {"cell": {"a": 6.433, "b": 7.054, "c": 6.929, "beta": 119.01}, "sites": [["Cu", "4e", 0.25, 0.25, 0], ["Se", "4i", 0.1574, 0, 0.3451], ["O", "4i", 0.136, 0, 0.8792], ["O", "8j", 0.2626, 0.1928, 0.2753]], "relaxed_in": "r²SCAN+rVV10", "starting_structure": "a calculated one from the Alexandria database"}, "ground_state": {"method": "r²SCAN+rVV10", "program": "dft", "energy_above_hull_meV_per_atom": 20}, "notes_on_the_results": {"notes": ["By their coarse meshes of k-points, the list's energies can be several meV off.", "The crystal lies 20 meV per atom above another structure of this formula, one from the Materials Project in space group Pbca.", "Spins are opposed in all of the Cu–Cu pairs at 3.22 Å and in all at 3.53 Å. The spins form alternating (1 1 −1) layers, 2.2 Å apart.", "This is the lowest state found from 14 collinear starts. The list's distances and energies, per Cu, are from rougher runs with fewer k-points, on the structure relaxed from parallel spins. With the two compared states relaxed and with the full k-points, this state lies 17.4 meV per Cu below parallel spins. The list leaves out further states, from −1.5 up."]}}